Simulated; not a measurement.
{"fragment": "HCOO", "formula": "CHO2", "covered_by": "O*, 12 in the cell, or 8.9 a nm²", "face": "Ru(10-15)", "about": "Part of a network of reactions for the thermal atomic layer deposition of Ru on itself. The slab was cut from the crystal at rev-vdW-DF2's lattice (a = 2.711, c = 4.276 Å), and is 7.2 Å thick, with its lowest 50% of atoms held. It has narrow (0001) terraces, between steps of both close-packed sorts. In rev-vdW-DF2's tests of this slab with Cl, CO and an adatom, a finer k-mesh than the energies' moved an energy of adsorption by up to 0.01 eV (0.6%), a wider cell (where the site was the same) by 0.01 eV (0.6%), and more held layers by 0.13 eV (7.0%), where the percentages are of those energies' mean size.", "method": "Plane-wave PAW DFT in our DFT code. rev-vdW-DF2 made the structures and vibrations, from starts that learned potentials proposed, and r²SCAN+rVV10, optB88-vdW and RPBE are single points on those structures. optB88-vdW is close kin to rev-vdW-DF2, so their agreement shows little. RPBE has no dispersion, so it binds large fragments too weakly, to the slab and to each other. A star marks what is adsorbed. Energies are electronic, with no zero-point energy unless they say so. PET-MAD ran with D3 dispersion. The slab is Ru80, with its lowest 40 atoms held, in a cell of 1.35 nm² by 22.5 Å, with a dipole correction. Its k-mesh is 2×2 shifted for structures and 3×3 for energies, which are extrapolated from a Gaussian smearing of 0.2 eV. Each energy had a search for lower electronic states. rev-vdW-DF2's also tested for a magnet, and the other methods have spin only where it found one. In a bond or a structure the slab's atoms are marked (s) and the layer's (l), and z is from the slab's highest atom under the layer alone. Atoms count as bonded within 1.22 times the sum of their covalent radii plus 0.1 Å, and hollows of different stacking aren't told apart. Wavenumbers are with the slab held still, so by the reduced mass the stretch of a bond to one of its atoms is too low, by up to about half where that atom is much the lighter. The layer is held still too, so the stretch of a heavy atom's bond to one of its light atoms can be several times too low. The layer's copies are spectators, and whatever the equation names is added to them. Every structure has that same count, which stay whole on the slab but are arranged anew, and its energy is taken against the layer alone, as its own search arranged it, which needn't be the lowest way. What is added can squeeze the spectators into the rest of a small cell, which can cost more than on a wide face at this coverage. Only a metal atom that is added, bare or in a complex, may bond to spectators, and not if one of its ligands is their like. Any other bond to one counts as another species, and so as another step. Whether such a layer would form, or last at a process's temperature, isn't tested here.", "the_layer_alone_in_rev-vdW-DF2": {"copies_by_their_bonds": {"O to 3 Ru": 8, "O to 2 Ru": 4}}, "known_errors": ["Against 9 binding energies of H, O and small molecules on Ru, Rh and Ir, derived from measurements, the mean absolute error was 0.33 eV (29% of the mean size) in rev-vdW-DF2, 0.49 (43%) in r²SCAN+rVV10, 0.33 (29%) in optB88-vdW and 0.29 (25%) in RPBE. In rev-vdW-DF2, all of them were too strong. RPBE's error is mostly that of NH₃ and two alkanes, which it binds too weakly or not at all. In rev-vdW-DF2, 7 differences between them of over 0.2 eV (0.61 on average) were 25% off, and 100% had the right sign. So rev-vdW-DF2 missed our pass mark (0.2 eV and 25%, with differences under 50% off and 85% right in sign). Trends between faces are barely tested. No measured case had a halogen, a precursor or a large ligand, or was on Mo or a compound.", "That check is of clean faces. Among spectators only two values were checked, water's binding among O on Ru and CO's barrier to burning among O on Rh (with 0.44 of a layer, against the measured 0.5), and the mean absolute error was 0.18 eV (20% of the mean size) in rev-vdW-DF2, 0.33 (37%) in r²SCAN+rVV10, 0.18 (21%) in optB88-vdW and 0.27 (30%) in RPBE. These are too few for a pass.", "A lower arrangement may exist. A fragment that is no step's reactant has seldom had such a start.", "Of 161 random states and tops on covered faces, a search twice as long from another seed found one lower by over 0.1 eV for 29 (18%), by 1.12 eV at most, and only a higher one for 25. It found one for 1 of the 2 that had none.", "In 14 random cases with no spin in the narrower cells, VASP's r²SCAN+rVV10 gave the saddles' heights over their two ends within 0.008 eV of this program's on average (1.0% of their mean size), and 0.04 eV at worst."], "search": "The learned potential PET-MAD relaxed 64 starts, and then 32 changes to the lowest. Another learned potential relaxed the lowest again. DFT relaxed 4 of the proposed structures.", "reaction": "2 H2O(g) + CH4(g) → HCOO* + 3.5 H2(g)", "its_energy_eV": {"covered": {"rev-vdW-DF2": 0.96, "r²SCAN+rVV10": 1.0, "optB88-vdW": 0.8, "RPBE": 1.94, "range": "1.14 eV, 97% of their mean size (0.20 eV without RPBE)", "signs": "agree"}, "clean": {"rev-vdW-DF2": 0.05, "r²SCAN+rVV10": 0.09, "optB88-vdW": -0.08, "RPBE": 0.8}}, "rise_from_the_clean_face_eV": {"rev-vdW-DF2": 0.91, "r²SCAN+rVV10": 0.91, "optB88-vdW": 0.89, "RPBE": 1.14, "range": "0.25 eV, 26% of their mean size (0.02 eV without RPBE)", "signs": "agree"}, "in_rev-vdW-DF2": {"bonded": "O to 1 Ru (×2)", "bonded_on_the_clean_face": "O to 1 Ru (×2)", "bonds_to_the_slab_Å": {"O1–Ru(s)": [2.09], "O4–Ru(s)": [2.09]}, "own_bonds_Å": {"O1–C2": 1.27, "C2–H3": 1.1, "C2–O4": 1.27}, "bader_charge_e": -0.44, "bader_charges_e": {"O1": -1.06, "C2": 1.58, "H3": 0.11, "O4": -1.06}, "work_function_eV": {"the_layer_alone": 6.38, "with_it": 6.17}, "wavenumbers_cm-1": "128 150 193 323 357 374 747 969 1295 1320 1480 2964", "to_the_nearest_spectators_Å": ["O4–O(l) 2.75", "C2–O(l) 2.81", "O4–O(l) 2.89"], "structure_Å": "O1 0.00 0.00 1.66; C2 -0.11 -1.16 2.16; H3 -0.60 -1.21 3.15; O4 0.25 -2.27 1.66; Ru(s) 1.02 0.31 -0.13; Ru(s) 1.31 -2.36 -0.13; O(l) 2.42 -0.89 0.69; O(l) -1.69 -1.33 -0.15; O(l) 2.61 -3.62 0.70"}, "run_times": ["a search for a fragment's layers with the learned potential PET-MAD (112 atoms): 3,385 s on 16 vCPUs (AMD EPYC).", "anneals by molecular dynamics, and relaxations with a learned potential, and not DFT (92 atoms): 122 s on one shared H100.", "relaxations with a learned potential, and not DFT, 2 runs (92 to 96 atoms): 1 to 2 s each on one shared H100.", "rev-vdW-DF2 relaxation of a slab in our DFT code, 9 runs (92 to 96 atoms): 61 to 232 s each on 16 vCPUs (AMD EPYC, Intel Xeon).", "rev-vdW-DF2 single point on a slab in our DFT code, with a search for lower electronic states, 3 runs (92 to 96 atoms): 49 to 625 s each on 16 vCPUs (AMD EPYC, Intel Xeon).", "a search for a fragment's poses with the learned potential PET-MAD (84 atoms): 513 s on 16 vCPUs (Intel Xeon).", "a search for a fragment's poses among spectators with the learned potential PET-MAD (96 atoms): 344 s on 16 vCPUs (AMD EPYC).", "r²SCAN+rVV10 single point on a slab in our DFT code, with a search for lower electronic states, 2 runs (92 to 96 atoms): 301 to 528 s each on 16 vCPUs (AMD EPYC, Intel Xeon).", "optB88-vdW single point on a slab in our DFT code, with a search for lower electronic states, 2 runs (92 to 96 atoms): 108 to 114 s each on 16 vCPUs (AMD EPYC, Intel Xeon).", "RPBE single point on a slab in our DFT code, with a search for lower electronic states, 2 runs (92 to 96 atoms): 83 to 181 s each on 16 vCPUs (AMD EPYC, Intel Xeon).", "rev-vdW-DF2 force constants of an adsorbate by finite differences in our DFT code (96 atoms): 726 s on 16 vCPUs (Intel Xeon)."]}